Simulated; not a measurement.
{"formula": "Mn(VO)2(PO4)2·4H2O", "space_group": "I4/m", "property": "electric field gradients and quadrupole couplings", "method": {"name": "r²SCAN+U (U = 1.7 eV on Mn and 1 eV on V)", "program": "dft", "known_error": "In our tests on 74 crystals, none a known magnet or with a U, 83 quadrupole couplings lay typically 10% from the measured ones, but small ones can be far off, and in four salts with nearly degenerate d orbitals Fe's Mössbauer splittings were mostly 1.6 to 3 times too large."}, "notes": ["The gradients are for atoms at rest. Vzz is the tensor's principal value of largest size. A coupling is the size of eQVzz/h, for the isotope's tabulated quadrupole moment Q (Stone, IAEA, INDC(NDS)-0833, 2021). A site's number counts its element's sites in the structure's order.", "The gradients are those of the magnetic state, whose order, uneven filling of the orbitals or slight distortion can give a site a gradient or an asymmetry that the structure's symmetry forbids. Where it makes a site's atoms differ, the largest is given. An NQR line leaves out the hyperfine field of that order, which would split it.", "Our tests had no ²H. Where water or a CH₃, NH₃ or NH₄ group turns, a measured coupling is an average, and can be far smaller.", "The remaining notes are on the crystal's structure and ground state.", "In our tests on oxides, the gap in r²SCAN with a U missed measured ones by 0.5 eV on average, and was about as often too wide as too narrow.", "r²SCAN+U can choose the wrong magnetic order, or give one to a crystal that really has none."], "caution": "The crystal's structure or ground state is in some doubt; see the notes after the results.", "structure": {"cell": {"a": 6.263, "c": 13.539}, "sites": [["Mn", "2a", 0, 0, 0], ["V", "4e", 0, 0, 0.2765], ["H", "16i", 0.1212, 0.3187, 0.4414], ["P", "4d", 0, 0.5, 0.25], ["O", "4e", 0, 0, 0.158], ["O", "8h", 0.1922, 0.7115, 0], ["O", "16i", 0.0124, 0.3029, 0.3177]], "relaxed_in": "r²SCAN+U (U = 1.7 eV on Mn and 1 eV on V)", "starting_structure": "a calculated one from the Materials Project"}, "values": {"sites": {"Mn": {"Vzz_1e21_V_per_m2": 3.28, "asymmetry": 0.0, "isotope": "55Mn", "quadrupole_coupling_size_MHz": 26.1, "highest_NQR_line_MHz": 7.84}, "V": {"Vzz_1e21_V_per_m2": 10.8, "asymmetry": 0.0, "Vzz_axis": "along c (towards a neighbouring O)", "isotope": "51V", "quadrupole_coupling_size_MHz": 13.6, "highest_NQR_line_MHz": 2.91}, "H": {"Vzz_1e21_V_per_m2": 3.58, "asymmetry": 0.1, "isotope": "2H", "quadrupole_coupling_size_MHz": 0.247, "highest_NQR_line_MHz": 0.191}, "P": {"Vzz_1e21_V_per_m2": 0.84, "asymmetry": 0.0}, "O1": {"Vzz_1e21_V_per_m2": 0.8, "asymmetry": 0.01, "isotope": "17O", "quadrupole_coupling_size_MHz": 0.493, "highest_NQR_line_MHz": 0.148}, "O2": {"Vzz_1e21_V_per_m2": -13.4, "asymmetry": 0.78, "isotope": "17O", "quadrupole_coupling_size_MHz": 8.27, "highest_NQR_line_MHz": 2.27}, "O3": {"Vzz_1e21_V_per_m2": 9.51, "asymmetry": 0.7, "isotope": "17O", "quadrupole_coupling_size_MHz": 5.89, "highest_NQR_line_MHz": 1.64}}}, "ground_state": {"method": "r²SCAN+U", "program": "dft", "energy_above_hull_meV_per_atom": 0, "magnetic_order": "antiferromagnetic", "kind_of_order_is_decided_in_this_method": false}, "notes_on_the_results": {"notes": ["By Löwdin's projections, V's d orbitals hold 3.19 electrons, and dxy + dx²−y² − (dxz + dyz)/2 − dz² is +0.41, with z along the axis of Vzz. These counts move charge from anions to cations, so they compare only between sites with like neighbours, and to about 0.03 electron. A positive imbalance makes Vzz more positive, but uneven p orbitals, which aren't counted, often outweigh it.", "The remaining notes are on the crystal's structure and ground state.", "The magnetic order is undecided, since the lowest states are too close to rank with confidence.", "The gap depends on the order: in r²SCAN+U and on the same k-points, another state, with a net moment of 7.0 μB per formula unit, has a gap that is 0.24 eV narrower.", "The electrons with a U may settle in several states, and this is the lowest that a search found in this cell."]}, "run_times": {"this_property": ["r²SCAN+U single point with electric field gradients (54 atoms, 72 k-points, spin-polarised): 54 s on 16 vCPUs (Intel Xeon).", "r²SCAN+U single point (54 atoms, 72 k-points, spin-polarised): 72 s on 16 vCPUs (Intel Xeon).", "Together these used 34 vCPU-minutes."]}}